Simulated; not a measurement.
{"formula": "Ca2Au2Al", "space_group": "C2/m", "property": "Mössbauer parameters", "of": {"nucleus": "197Au"}, "method": {"name": "r²SCAN", "program": "dft", "known_error": "Those of linear gold(I) were 11 to 38% too small, and those of square-planar gold(III) up to 1.9 mm/s off, most of all where the measured one is near zero."}, "notes": ["Spin–orbit coupling is left out, which can move the gradients at and beside Au. In our tests it moved some heavy elements' by next to nothing, and Bi's in Bi₂Se₃ by over half.", "Where the asymmetry is near 1, the signs and Vzz's axis say little.", "The line was fitted to shifts from −1.47 to +2.45 mm/s, so one outside that range may be further off."], "structure": {"cell": {"a": 11.176, "b": 4.411, "c": 10.835, "beta": 118.81}, "sites": [["Ca", "4i", 0.0045, 0, 0.1707], ["Ca", "4i", 0.1876, 0, 0.6075], ["Au", "4i", 0.3515, 0, 0.9315], ["Au", "4i", 0.4886, 0, 0.6261], ["Al", "4i", 0.2808, 0, 0.133]], "relaxed_in": "r²SCAN", "starting_structure": "a calculated one from the Alexandria database"}, "values": {"sites": {"Au1": {"isomer_shift_mm_per_s": null, "quadrupole_splitting_mm_per_s": 1.72, "Vzz_1e21_V_per_m2": 14.4, "asymmetry": 0.91, "Vzz_axis": "along c"}, "Au2": {"isomer_shift_mm_per_s": null, "quadrupole_splitting_mm_per_s": -2.31, "Vzz_1e21_V_per_m2": -19.9, "asymmetry": 0.76, "Vzz_axis": "at 15° to its shortest bond (to Al)"}}}, "ground_state": {"method": "r²SCAN", "program": "dft", "energy_above_hull_meV_per_atom": 43, "magnetic_order": "none"}, "notes_on_the_results": {"notes": ["The parameters are for atoms at rest. Velocities are for the γ ray of 77.3 keV. The splitting has the sign of eQVzz, for the ground level's tabulated quadrupole moment Q of +547 mb (Stone, IAEA, INDC(NDS)-0833, 2021). A site's number counts its element's sites in the structure's order.", "At Au1 the isomer shift comes out as +5.64 mm/s.", "At Au2 the isomer shift comes out as +6.02 mm/s.", "By Löwdin's projections in the DFT code, Au1's d orbitals hold 9.61 electrons, and dxy + dx²−y² − (dxz + dyz)/2 − dz² is 0.00, with z along the axis of Vzz; Au2's d orbitals hold 9.68 electrons, and dxy + dx²−y² − (dxz + dyz)/2 − dz² is +0.03, with z along the axis of Vzz. These counts move charge from anions to cations, so they compare only between sites with like neighbours, and to about 0.03 electron. A positive imbalance makes Vzz more positive, but uneven p orbitals, which aren't counted, often outweigh it.", "The isomer shift is against a source in Pt, from the density at the nucleus by a straight line that is fitted to the measured shifts of 12 sites. It misses those by nearly a fifth of their range, so the shift isn't given as a value."]}, "run_times": {"this_property": ["r²SCAN single point with electric field gradients (10 atoms, 1,920 k-points): 37 s on 16 vCPUs (Intel Xeon).", "r²SCAN single point with electric field gradients on a coarser k-mesh as a check (10 atoms, 960 k-points): 67 s on 4 vCPUs (Intel Xeon).", "r²SCAN single point (10 atoms, 450 k-points): 13 s on 16 vCPUs (AMD EPYC).", "Together these used 18 vCPU-minutes."]}}